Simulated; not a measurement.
{"material": "Zn(0001) on Hf-ended SrHfO₃(101) (orthorhombic perovskite structure)", "family": "metal films on oxides and halides", "design": {"metal": "Zn(0001)", "substrate": "SrHfO3(101):Hf"}, "interface": "Zn(0001) on Hf-ended SrHfO₃(101) (orthorhombic perovskite structure)", "metal_structure": "hcp", "model": "A clean film on a clean face, at 0 K. It is strained to a common cell with at least six of its atoms to a layer, and never to a smaller one or a multiple of that, even where the two lattices match, so it usually meets the face at many different sites. The work of adhesion is the work to part them, or twice the metal's surface energy if that is less. The contact angle follows from it by the Young–Dupré equation.", "method": "r²SCAN+rVV10 with PAW at 450 eV, in the DFT code. The learned potential PET-MAD searched for the face's reconstruction and the film's placing, and DFT relaxed the lowest that it found, with the ceramic's lower half held and the film's outer layers rigid. There is no dipole correction. Each material's crystal and surface energy, and an insulator's band edges, were calculated once beforehand, and aren't among this design's timed runs.", "check_against_measurements": {"summary": "The work of adhesion was compared with published wetting, mostly read at second hand (Harding 1970, Ogino 1973, Li 1992, Gladkikh 2015, and others). Nearly all is of liquid drops, whose works were divided by 0.78, the median ratio of the liquids' measured tensions to the calculated surface energies. On 46 pairs, changes were 0.73 J/m² off, against 0.84 for predicting none, but changes of substrate alone were no better than predicting none, and Fe, Co and Ni on silica came out about 1 J/m² too low. So the least change is supported only for a change of metal. A single contact angle, fitted to all pairs, does better, at 0.60. Pairs that reacted in the laboratory were left out, though some are allowed here, such as Ti on MgO. The angle was not scored, and the height and the barrier are unchecked. Three pairs that were found later, on Y₂O₃ and BaTiO₃, were missed by 0.4 to 0.6 J/m², and leave those figures nearly as they are. Only 16 of the listed crystals were compared, so the rest are unchecked, as are films of Sb, Bi and compounds.", "properties": {"work of adhesion": {"bar": "missed, with an error in a change of 0.73 J/m² where at most 0.45 was allowed, and 73% of signs right where 80% were needed", "least_change_taken_as_resolved": "0.8 J/m²"}}, "failed": {"a work of adhesion's change between two substrates": "an error in a change of 0.68 J/m², against a bar of 0.45 and 0.60 for predicting no change"}}, "warnings": ["This face's ending names its highest atoms, or an ionic crystal's highest cation, which needn't make up its whole outer plane."], "work_of_adhesion_J_per_m2": 0.85, "work_to_part_J_per_m2": 0.85, "work_to_part_before_sides_relax_J_per_m2": 1.21, "work_to_part_by_PET_MAD_J_per_m2": 0.49, "given_back_as_sides_relax_J_per_m2": {"film": 0.2, "ceramic": 0.16}, "contact_angle_degrees": 62, "metal_surface_energy_J_per_m2": 0.58, "ceramic_surface_energy_mean_of_both_faces_J_per_m2": 1.5, "first_layer_above_highest_ceramic_atom_angstrom": 2.53, "first_layer_to_nearest_ceramic_atom": {"Zn–O": {"least_angstrom": 2.05, "mean_angstrom": 3.13, "film_atoms": 23, "film_atoms_near_the_least": 5, "near_means_within_angstrom": 0.35}, "Zn–Hf": {"least_angstrom": 2.99, "mean_angstrom": 3.37, "film_atoms": 23, "film_atoms_near_the_least": 13, "near_means_within_angstrom": 0.35}, "Zn–Sr": {"least_angstrom": 4.09, "mean_angstrom": 5.09, "film_atoms": 23, "film_atoms_near_the_least": 2, "near_means_within_angstrom": 0.35}}, "in_the_top_angstrom_of_a_cell_of_the_bare_face": "8 O and 4 Hf", "area_angstrom2": 132.8, "film_principal_strains": [0.0311, -0.0564], "angle_as_laid_between_film_shortest_in_plane_bond_and_face_shortest_repeat_degrees": 8.1, "k_mesh": [2, 2, 1], "electron_barrier_with_HSE06_edges_eV": 2.53, "ceramic_HSE06_gap_on_its_mesh_eV": 5.88, "barrier_range_over_the_middle_atoms_eV": 0.16, "barrier_definition": "The bulk's HSE06 conduction edge, lined up on the electrostatic potential at the slab's middle atoms, less the slab's r²SCAN+rVV10 Fermi level. The range is the span of those atoms' line-ups. That span is between single sites of a thin, relaxed slab, and isn't the mean's error. In 173 test designs the innermost atoms alone moved the mean by at most about 0.25 eV.", "bulk_HSE06_and_r2SCAN_edges_seconds_on_16_CPUs": 79, "crystals": ["SrHfO₃ is indexed in Pnma, with a = 5.781 Å, b = 8.139 Å, c = 5.754 Å, as DFT relaxed it. It started from the Materials Project's entry mp-3378, which PET-MAD relaxed first."], "structure_relaxed_by_PET_MAD": {"cell_angstrom": [[8.156, -8.139, 0.0], [8.156, 8.139, 0.0], [0.0, 0.0, 31.431]], "elements": ["O", "O", "O", "O", "O", "O", "O", "O", "Hf", "Hf", "Hf", "Hf", "Hf", "Hf", "Hf", "Hf", "O", "O", "O", "O", "O", "O", "O", "O", "Sr", "Sr", "Sr", "Sr", "O", "O", "O", "O", "O", "O", "O", "O", "Sr", "Sr", "Sr", "Sr", "O", "O", "O", "O", "O", "O", "O", "O", "Hf", "Hf", "Hf", "Hf", "Hf", "Hf", "Hf", "Hf", "O", "O", "O", "O", "O", "O", "O", "O", "Sr", "Sr", "Sr", "Sr", "O", "O", "O", "O", "O", "O", "O", "O", "Sr", "Sr", "Sr", "Sr", "O", "O", "O", "O", "O", "O", "O", "O", "Hf", "Hf", "Hf", "Hf", "Hf", "Hf", "Hf", "Hf", "O", "O", "O", "O", "O", "O", "O", "O", "Sr", "Sr", "Sr", "Sr", "O", "O", "O", "O", "O", "O", "O", "O", "Sr", "Sr", "Sr", "Sr", "Zn", "Zn", "Zn", "Zn", "Zn", "Zn", "Zn", "Zn", "Zn", "Zn", "Zn", "Zn", "Zn", "Zn", "Zn", "Zn", "Zn", "Zn", "Zn", "Zn", "Zn", "Zn", "Zn", "Zn", "Zn", "Zn", "Zn", "Zn", "Zn", "Zn", "Zn", "Zn", "Zn", "Zn", "Zn", "Zn", "Zn", "Zn", "Zn", "Zn", "Zn", "Zn", "Zn", "Zn", "Zn", "Zn", "Zn", "Zn", "Zn", "Zn", "Zn", "Zn", "Zn", "Zn", "Zn", "Zn", "Zn", "Zn", "Zn", "Zn", "Zn", "Zn", "Zn", "Zn", "Zn", "Zn", "Zn", "Zn", "Zn", "Zn", "Zn", "Zn", "Zn", "Zn", "Zn", "Zn", "Zn", "Zn", "Zn", "Zn", "Zn", "Zn", "Zn", "Zn", "Zn", "Zn", "Zn", "Zn", "Zn", "Zn", "Zn", "Zn"], "positions_angstrom": [[10.409, -2.023, 15.678], [10.325, 6.11, 15.942], [4.136, 3.942, 15.996], [12.265, 3.894, 15.778], [4.12, 0.2, 15.952], [12.297, 0.325, 16.029], [6.548, 2.026, 16.031], [6.403, -6.102, 15.723], [10.25, -0.015, 15.657], [2.042, 0.013, 15.629], [14.336, 0.013, 15.628], [6.173, -0.034, 15.67], [6.189, 4.095, 15.654], [6.131, -4.095, 15.661], [10.21, -4.039, 15.66], [10.236, 4.058, 15.628], [6.031, 6.106, 15.386], [6.056, -2.028, 15.382], [8.224, -0.146, 15.377], [8.197, 8.026, 15.316], [8.206, -3.94, 15.385], [8.197, 4.208, 15.33], [10.127, -6.102, 15.357], [10.094, 2.042, 15.345], [4.013, 2.031, 13.809], [12.224, 2.048, 13.838], [8.118, 2.025, 13.808], [8.118, -6.066, 13.791], [10.536, -3.898, 13.682], [10.464, 4.387, 13.668], [10.58, -0.167, 13.684], [2.376, -0.284, 13.687], [5.906, 0.325, 13.726], [13.966, 0.217, 13.682], [5.871, 3.741, 13.721], [5.92, -4.298, 13.674], [8.272, -2.051, 13.706], [8.286, 6.098, 13.659], [12.327, -2.051, 13.639], [4.215, -2.069, 13.644], [6.377, 6.092, 12.01], [6.387, -2.022, 12.008], [8.207, -4.361, 11.875], [8.197, 3.769, 11.894], [8.199, -7.856, 11.912], [8.207, 0.298, 11.902], [2.423, 2.025, 11.849], [10.597, 2.049, 11.85], [14.317, -0.02, 11.616], [6.173, -0.011, 11.619], [10.247, 0.013, 11.625], [2.078, -0.006, 11.613], [10.238, -4.074, 11.617], [10.236, 4.07, 11.612], [6.169, 4.076, 11.614], [6.171, -4.053, 11.616], [9.914, -2.031, 11.471], [9.899, 6.107, 11.404], [12.281, -0.296, 11.353], [4.13, -0.291, 11.406], [12.284, -3.781, 11.393], [4.126, -3.763, 11.4], [5.944, 2.033, 11.303], [14.104, 2.034, 11.327], [8.139, 2.034, 9.743], [8.139, -6.105, 9.743], [4.013, 2.034, 9.701], [12.169, 2.034, 9.701], [6.409, 4.384, 9.592], [6.409, -3.755, 9.592], [14.565, -0.316, 9.592], [6.409, -0.316, 9.592], [1.866, 0.301, 9.585], [10.022, 0.301, 9.585], [10.022, -4.372, 9.586], [10.022, 3.768, 9.586], [12.403, -2.035, 9.549], [4.247, -2.035, 9.549], [8.297, -2.035, 9.475], [8.297, 6.104, 9.475], [10.555, -2.035, 7.832], [2.399, -2.035, 7.832], [4.136, 3.692, 7.738], [12.292, 3.692, 7.738], [4.136, 0.376, 7.739], [12.293, 0.376, 7.739], [6.572, 2.034, 7.79], [6.572, -6.105, 7.79], [10.256, 0.021, 7.498], [2.1, 0.021, 7.498], [10.256, -4.092, 7.498], [10.256, 4.048, 7.498], [14.327, -0.013, 7.513], [6.171, -0.013, 7.513], [6.171, 4.082, 7.513], [6.171, -4.058, 7.513], [13.905, -2.035, 7.35], [5.749, -2.035, 7.35], [8.219, -0.373, 7.348], [8.219, 7.766, 7.348], [8.219, -3.698, 7.348], [8.219, 4.441, 7.348], [9.945, -6.105, 7.154], [9.945, 2.034, 7.154], [4.154, 2.034, 5.717], [12.31, 2.034, 5.717], [7.92, 2.034, 5.688], [7.92, -6.105, 5.688], [10.437, -3.724, 5.5], [10.437, 4.416, 5.5], [10.438, -0.348, 5.5], [2.281, -0.348, 5.5], [6.045, 0.331, 5.519], [14.201, 0.331, 5.519], [6.045, 3.737, 5.519], [6.045, -4.402, 5.519], [8.526, -2.035, 5.574], [8.526, 6.104, 5.574], [12.217, -2.036, 5.59], [4.061, -2.036, 5.59], [17.613, 0.287, 18.729], [20.144, 0.074, 18.013], [21.377, 2.082, 19.01], [22.742, 4.246, 18.914], [24.245, 6.392, 18.753], [20.973, -2.414, 18.773], [22.458, -0.303, 18.907], [23.751, 1.935, 17.86], [25.263, 3.947, 18.652], [18.56, -2.074, 17.993], [23.498, -2.873, 18.653], [24.851, -0.682, 18.364], [26.237, 1.45, 18.652], [27.77, 3.555, 18.532], [24.545, -5.365, 18.472], [26.07, -3.259, 18.758], [27.341, -1.036, 18.782], [28.761, 1.063, 17.931], [22.058, -5.042, 18.844], [18.906, 2.467, 18.695], [28.535, -3.658, 17.984], [29.835, -1.518, 18.679], [31.216, 0.641, 18.814], [17.513, -1.126, 21.103], [19.975, -1.445, 21.149], [21.415, 0.646, 21.272], [22.827, 2.783, 21.197], [24.247, 4.892, 21.056], [21.034, -3.945, 21.088], [22.481, -1.818, 21.141], [23.913, 0.344, 21.044], [25.315, 2.451, 21.059], [26.726, 4.577, 21.172], [23.545, -4.263, 21.177], [24.965, -2.118, 20.918], [26.372, 0.003, 21.238], [27.803, 2.077, 20.987], [24.615, -6.755, 20.964], [26.007, -4.635, 21.217], [27.44, -2.509, 21.111], [28.847, -0.354, 20.897], [30.279, 1.734, 21.244], [18.943, 0.993, 21.07], [20.316, 3.187, 21.132], [21.752, 5.296, 21.256], [31.323, -0.724, 21.222], [17.576, 0.44, 23.56], [20.058, 0.087, 23.56], [21.477, 2.21, 23.56], [22.895, 4.333, 23.56], [24.314, 6.456, 23.56], [21.122, -2.391, 23.56], [22.541, -0.267, 23.56], [23.959, 1.856, 23.56], [25.378, 3.979, 23.56], [18.64, -2.037, 23.56], [23.604, -2.744, 23.56], [25.023, -0.621, 23.56], [26.441, 1.502, 23.56], [27.86, 3.625, 23.56], [24.668, -5.222, 23.56], [26.087, -3.098, 23.56], [27.505, -0.975, 23.56], [28.924, 1.148, 23.56], [22.186, -4.868, 23.56], [18.994, 2.564, 23.56], [28.569, -3.452, 23.56], [29.988, -1.329, 23.56], [31.406, 0.794, 23.56], [17.458, -1.093, 25.93], [19.94, -1.447, 25.93], [21.358, 0.676, 25.93], [22.777, 2.8, 25.93], [24.196, 4.923, 25.93], [21.004, -3.924, 25.93], [22.422, -1.801, 25.93], [23.841, 0.323, 25.93], [25.259, 2.446, 25.93], [26.678, 4.569, 25.93], [23.486, -4.278, 25.93], [24.905, -2.155, 25.93], [26.323, -0.031, 25.93], [27.742, 2.092, 25.93], [24.55, -6.755, 25.93], [25.969, -4.632, 25.93], [27.387, -2.508, 25.93], [28.806, -0.385, 25.93], [30.224, 1.738, 25.93], [18.876, 1.03, 25.93], [20.295, 3.154, 25.93], [21.713, 5.277, 25.93], [31.288, -0.739, 25.93]]}, "structure_relaxed_by_DFT": {"cell_angstrom": [[8.156, -8.139, 0.0], [8.156, 8.139, 0.0], [0.0, 0.0, 31.431]], "elements": ["O", "O", "O", "O", "O", "O", "O", "O", "Hf", "Hf", "Hf", "Hf", "Hf", "Hf", "Hf", "Hf", "O", "O", "O", "O", "O", "O", "O", "O", "Sr", "Sr", "Sr", "Sr", "O", "O", "O", "O", "O", "O", "O", "O", "Sr", "Sr", "Sr", "Sr", "O", "O", "O", "O", "O", "O", "O", "O", "Hf", "Hf", "Hf", "Hf", "Hf", "Hf", "Hf", "Hf", "O", "O", "O", "O", "O", "O", "O", "O", "Sr", "Sr", "Sr", "Sr", "O", "O", "O", "O", "O", "O", "O", "O", "Sr", "Sr", "Sr", "Sr", "O", "O", "O", "O", "O", "O", "O", "O", "Hf", "Hf", "Hf", "Hf", "Hf", "Hf", "Hf", "Hf", "O", "O", "O", "O", "O", "O", "O", "O", "Sr", "Sr", "Sr", "Sr", "O", "O", "O", "O", "O", "O", "O", "O", "Sr", "Sr", "Sr", "Sr", "Zn", "Zn", "Zn", "Zn", "Zn", "Zn", "Zn", "Zn", "Zn", "Zn", "Zn", "Zn", "Zn", "Zn", "Zn", "Zn", "Zn", "Zn", "Zn", "Zn", "Zn", "Zn", "Zn", "Zn", "Zn", "Zn", "Zn", "Zn", "Zn", "Zn", "Zn", "Zn", "Zn", "Zn", "Zn", "Zn", "Zn", "Zn", "Zn", "Zn", "Zn", "Zn", "Zn", "Zn", "Zn", "Zn", "Zn", "Zn", "Zn", "Zn", "Zn", "Zn", "Zn", "Zn", "Zn", "Zn", "Zn", "Zn", "Zn", "Zn", "Zn", "Zn", "Zn", "Zn", "Zn", "Zn", "Zn", "Zn", "Zn", "Zn", "Zn", "Zn", "Zn", "Zn", "Zn", "Zn", "Zn", "Zn", "Zn", "Zn", "Zn", "Zn", "Zn", "Zn", "Zn", "Zn", "Zn", "Zn", "Zn", "Zn", "Zn", "Zn"], "positions_angstrom": [[10.385, -2.007, 15.672], [10.295, 6.124, 15.968], [4.147, 3.998, 15.974], [12.277, 3.968, 15.711], [4.124, 0.177, 15.939], [12.298, 0.331, 16.009], [6.545, 2.035, 16.013], [6.372, -6.087, 15.703], [10.255, -0.002, 15.622], [2.046, 0.024, 15.606], [14.338, 0.021, 15.617], [6.184, -0.02, 15.654], [6.205, 4.104, 15.654], [6.154, -4.076, 15.654], [10.223, -4.028, 15.635], [10.245, 4.075, 15.605], [6.072, 6.117, 15.368], [6.11, -2.013, 15.36], [8.231, -0.095, 15.34], [8.201, 8.07, 15.29], [8.22, -3.952, 15.37], [8.208, 4.202, 15.315], [10.168, -6.089, 15.339], [10.128, 2.062, 15.314], [4.028, 2.041, 13.783], [12.251, 2.063, 13.824], [8.119, 2.041, 13.794], [8.117, -6.055, 13.788], [10.538, -3.878, 13.67], [10.446, 4.43, 13.656], [10.596, -0.178, 13.671], [2.379, -0.302, 13.68], [5.896, 0.328, 13.718], [13.965, 0.214, 13.674], [5.883, 3.748, 13.72], [5.955, -4.289, 13.667], [8.284, -2.039, 13.709], [8.292, 6.11, 13.66], [12.348, -2.05, 13.633], [4.238, -2.07, 13.646], [6.386, 6.094, 11.998], [6.4, -2.019, 11.995], [8.215, -4.362, 11.855], [8.202, 3.77, 11.874], [8.204, -7.851, 11.903], [8.213, 0.305, 11.891], [2.424, 2.026, 11.843], [10.595, 2.054, 11.851], [14.322, -0.016, 11.615], [6.178, -0.008, 11.618], [10.254, 0.017, 11.618], [2.084, -0.006, 11.608], [10.243, -4.07, 11.609], [10.24, 4.077, 11.608], [6.175, 4.077, 11.615], [6.18, -4.05, 11.615], [9.924, -2.029, 11.452], [9.912, 6.111, 11.376], [12.286, -0.287, 11.341], [4.135, -0.285, 11.396], [12.29, -3.784, 11.39], [4.133, -3.766, 11.404], [5.941, 2.035, 11.311], [14.102, 2.036, 11.335], [8.139, 2.034, 9.743], [8.139, -6.105, 9.743], [4.013, 2.034, 9.701], [12.169, 2.034, 9.701], [6.409, 4.384, 9.592], [6.409, -3.755, 9.592], [14.565, -0.316, 9.592], [6.409, -0.316, 9.592], [1.866, 0.301, 9.585], [10.022, 0.301, 9.585], [10.022, -4.372, 9.586], [10.022, 3.768, 9.586], [12.403, -2.035, 9.549], [4.247, -2.035, 9.549], [8.297, -2.035, 9.475], [8.297, 6.104, 9.475], [10.555, -2.035, 7.832], [2.399, -2.035, 7.832], [4.136, 3.692, 7.738], [12.292, 3.692, 7.738], [4.136, 0.376, 7.739], [12.293, 0.376, 7.739], [6.572, 2.034, 7.79], [6.572, -6.105, 7.79], [10.256, 0.021, 7.498], [2.1, 0.021, 7.498], [10.256, -4.092, 7.498], [10.256, 4.048, 7.498], [14.327, -0.013, 7.513], [6.171, -0.013, 7.513], [6.171, 4.082, 7.513], [6.171, -4.058, 7.513], [13.905, -2.035, 7.35], [5.749, -2.035, 7.35], [8.219, -0.373, 7.348], [8.219, 7.766, 7.348], [8.219, -3.698, 7.348], [8.219, 4.441, 7.348], [9.945, -6.105, 7.154], [9.945, 2.034, 7.154], [4.154, 2.034, 5.717], [12.31, 2.034, 5.717], [7.92, 2.034, 5.688], [7.92, -6.105, 5.688], [10.437, -3.724, 5.5], [10.437, 4.416, 5.5], [10.438, -0.348, 5.5], [2.281, -0.348, 5.5], [6.045, 0.331, 5.519], [14.201, 0.331, 5.519], [6.045, 3.737, 5.519], [6.045, -4.402, 5.519], [8.526, -2.035, 5.574], [8.526, 6.104, 5.574], [12.217, -2.036, 5.59], [4.061, -2.036, 5.59], [17.597, 0.321, 18.715], [20.144, 0.076, 18.002], [21.404, 2.139, 18.88], [22.776, 4.271, 18.825], [24.279, 6.386, 18.732], [21.001, -2.402, 18.724], [22.489, -0.271, 18.841], [23.8, 1.91, 17.838], [25.282, 3.917, 18.667], [18.577, -2.071, 18.01], [23.525, -2.843, 18.651], [24.923, -0.685, 18.522], [26.288, 1.457, 18.645], [27.793, 3.558, 18.572], [24.584, -5.337, 18.628], [26.071, -3.214, 18.756], [27.43, -1.073, 18.761], [28.779, 1.076, 17.914], [22.081, -5.004, 18.769], [18.944, 2.487, 18.681], [28.537, -3.582, 17.963], [29.894, -1.458, 18.652], [31.265, 0.691, 18.732], [17.5, -1.128, 21.04], [19.96, -1.454, 21.116], [21.4, 0.642, 21.135], [22.808, 2.771, 21.09], [24.226, 4.889, 21.053], [21.012, -3.954, 21.045], [22.446, -1.829, 21.044], [23.892, 0.32, 21.049], [25.298, 2.438, 21.028], [26.708, 4.569, 21.076], [23.513, -4.285, 21.105], [24.942, -2.161, 21.044], [26.35, -0.033, 21.074], [27.776, 2.064, 21.061], [24.588, -6.792, 21.003], [25.992, -4.668, 21.087], [27.416, -2.537, 21.072], [28.826, -0.382, 20.95], [30.253, 1.712, 21.113], [18.926, 0.993, 21.043], [20.308, 3.152, 21.098], [21.728, 5.267, 21.135], [31.303, -0.755, 21.096], [17.572, 0.409, 23.377], [20.054, 0.055, 23.377], [21.473, 2.179, 23.377], [22.892, 4.302, 23.377], [24.31, 6.425, 23.377], [21.118, -2.422, 23.377], [22.537, -0.299, 23.377], [23.955, 1.825, 23.377], [25.374, 3.948, 23.377], [18.636, -2.068, 23.377], [23.601, -2.776, 23.377], [25.019, -0.652, 23.377], [26.438, 1.471, 23.377], [27.856, 3.594, 23.377], [24.665, -5.253, 23.377], [26.083, -3.13, 23.377], [27.502, -1.006, 23.377], [28.92, 1.117, 23.377], [22.182, -4.899, 23.377], [18.991, 2.532, 23.377], [28.566, -3.484, 23.377], [29.984, -1.36, 23.377], [31.402, 0.763, 23.377], [17.454, -1.124, 25.747], [19.936, -1.478, 25.747], [21.355, 0.645, 25.747], [22.773, 2.768, 25.747], [24.192, 4.892, 25.747], [21.0, -3.955, 25.747], [22.419, -1.832, 25.747], [23.837, 0.291, 25.747], [25.256, 2.414, 25.747], [26.674, 4.538, 25.747], [23.482, -4.309, 25.747], [24.901, -2.186, 25.747], [26.32, -0.063, 25.747], [27.738, 2.061, 25.747], [24.546, -6.786, 25.747], [25.965, -4.663, 25.747], [27.383, -2.54, 25.747], [28.802, -0.416, 25.747], [30.22, 1.707, 25.747], [18.872, 0.999, 25.747], [20.291, 3.122, 25.747], [21.709, 5.246, 25.747], [31.284, -0.77, 25.747]]}, "run_times": ["search of a film's placings with PET-MAD (212 atoms): 184 s on 16 vCPUs (AMD EPYC).", "r²SCAN+rVV10 relaxation of a slab, 5 runs (92 to 212 atoms): 101 to 1,153 s each on 16 vCPUs (AMD EPYC).", "r²SCAN+rVV10 levels of a slab (212 atoms): 209 s on 16 vCPUs (AMD EPYC)."]}